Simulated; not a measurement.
{"formula": "Tl", "space_group": "Im-3m", "property": "surface energy and work function", "of": {"face": "(2 1 1)", "termination": "Tl, with Tl at 1.60 Å beneath it as cut"}, "method": {"name": "r²SCAN on a slab", "program": "dft"}, "notes": ["The cut breaks 21.3 Tl–Tl (3.39 Å) bonds per nm², for the two new faces together.", "The slab is bare and stoichiometric. A learned potential (PET-OMat) chose its cut and starting positions, from which r²SCAN relaxed it.", "The values leave out spin–orbit coupling."], "caution": "Some of these results are doubtful; see the notes after them.", "structure": {"cell": {"a": 3.919}, "sites": [["Tl", "2a", 0, 0, 0]], "relaxed_in": "r²SCAN", "starting_structure": "a calculated one from the Materials Project", "slab": {"atoms": 10, "thickness_A": 16.0, "surface_cell": {"a": 3.39, "b": 5.54, "gamma": 90.0}}}, "values": {"surface_energy_J_per_m2": null, "work_function_eV": null}, "ground_state": {"method": "r²SCAN", "program": "dft", "energy_above_hull_meV_per_atom": 5, "magnetic_order": "none"}, "notes_on_the_results": {"notes": ["More than 3.5 Å below the face, neighbouring atoms move 1.3 Å against each other as the slab relaxes, so it may no longer be a piece of this crystal. So its figures are unreliable, and none is given as a value.", "The remaining notes are on the crystal's structure and ground state.", "r²SCAN puts another form of this element lower, and its energy above the hull is measured from that."], "on_the_method": {"known_error": "None applies, since it gives no value."}}, "run_times": {"this_property": ["The learned potential PET-OMat, first guess at the structure, which DFT may not use (1 atom): 11 s on 4 vCPUs (AMD EPYC).", "The learned potential PET-OMat, screening and relaxations of candidate slabs, 3 runs (at most 112 atoms): from 18 s (1 face) to 34 s (7 faces) on 16 vCPUs, summing to 71 s.", "r²SCAN relaxation in a fixed cell, 2 runs (cell with vacuum): 11 s (6 atoms, 121 k-points, 3 steps) and 12 s (8 atoms, 100 k-points, 4 steps) on 4 vCPUs (Intel Xeon).", "r²SCAN relaxation in a fixed cell, 3 runs (cell with vacuum): from 18 s (16 atoms, 50 k-points, 5 steps) to 86 s (20 atoms, 44 k-points, 12 steps) on 16 vCPUs, summing to 2.1 min.", "r²SCAN single point, 6 runs: from 13 s (1 atom, 6,144 k-points) to 45 s (1 atom, 6,560 k-points) on 4 vCPUs (Intel Xeon), summing to 2.5 min.", "r²SCAN single point, 4 runs: from 8 s (10 atoms, 160 k-points, cell with vacuum) to 22 s (16 atoms, 98 k-points, cell with vacuum) on 16 vCPUs, summing to 57 s.", "Together these used 80 vCPU-minutes.", "These runs were for 5 cuts of its faces together."]}}